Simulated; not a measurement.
{"formula": "CrP4O12", "space_group": "C2/c", "property": "magnetic ground state among collinear orders", "method": {"name": "r²SCAN+U (U = 1 eV on Cr)", "program": "dft", "known_error": "On oxides and halides with a U in our tests, it told rightly whether a magnet has a net moment or is an antiferromagnet in 158 of 184, missed measured ordered moments by 0.3 μB on average, and gave an order to 10 of 11 that really have none. Its competing phases and elements may have used one too. Put on one zero, their energies agreed within 0.13 meV per atom in nine of ten, but about one magnetic run in fifty ended in another state."}, "notes": ["The moments are spins alone, and a site's is that within a sphere whose radius is about 0.4 of its atom's shortest bond.", "A label such as O3 counts that element's sites, in the structure's order."], "caution": "Some of these results are doubtful; see the notes after them.", "values": {"magnetic_order": "ferromagnetic", "kind_of_order_is_decided_in_this_method": true, "net_moment_μB_per_formula_unit": 2.0, "magnetisation_T": 0.11, "site_moments_μB": {"Cr": 2.02, "O3": -0.1, "O5": -0.05}, "list_of_orders": [{"order": "parallel spins", "energy_meV_per_magnetic_atom": 0}, {"order": "spins opposed in none of the Cr–Cr pairs at 5.19 Å and half at 5.68 Å", "energy_meV_per_magnetic_atom": 1.3}, {"order": "spins opposed in none of the Cr–Cr pairs at 5.19 Å and all at 5.68 Å", "energy_meV_per_magnetic_atom": 2.5}, {"order": "spins opposed in 1/4 of the Cr–Cr pairs at 5.19 Å and 1/4 at 5.68 Å", "energy_meV_per_magnetic_atom": 4.1}, {"order": "spins opposed in all of the Cr–Cr pairs at 5.19 Å and none at 5.68 Å", "energy_meV_per_magnetic_atom": 9.2}]}, "structure": {"cell": {"a": 9.275, "b": 13.602, "c": 7.417, "beta": 112.25}, "sites": [["Cr", "4e", 0, 0.1335, 0.25], ["P", "8f", 0.0565, 0.3349, 0.0975], ["P", "8f", 0.1364, 0.078, 0.6966], ["O", "4e", 0, 0.3909, 0.25], ["O", "4e", 0, 0.8753, 0.25], ["O", "8f", 0.059, 0.3435, 0.6005], ["O", "8f", 0.1208, 0.0316, 0.1856], ["O", "8f", 0.1122, 0.2326, 0.1805], ["O", "8f", 0.1438, 0.1269, 0.5188], ["O", "8f", 0.2131, 0.3939, 0.123]], "relaxed_in": "r²SCAN+U (U = 1 eV on Cr)", "starting_structure": "a calculated one from the Alexandria database"}, "ground_state": {"method": "r²SCAN+U", "program": "dft", "energy_above_hull_meV_per_atom": 74}, "notes_on_the_results": {"notes": ["By their coarse meshes of k-points, the list's energies can be several meV off.", "This is the lowest state found from 16 collinear starts. The list's distances and energies, per Cr, are from rougher runs with fewer k-points, on the structure relaxed from parallel spins. With the full k-points, and relaxed only where that promised a gain, the best other state lies 1.3 meV per Cr higher. The list leaves out further states, from +7.0 up.", "The electrons with a U may settle in several states, and this is the lowest that a search found in this cell.", "In our tests on oxides of tetravalent or pentavalent Cr, so narrow a gap in r²SCAN with a U was typically a quarter of HSE06's. So it may be several times too narrow, though the only one that we could set against measurement was too wide."]}}